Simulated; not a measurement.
{"formula": "BaAg2SiTe3Se", "space_group": "P1", "property": "infrared spectrum", "method": {"name": "r²SCAN+rVV10, from the harmonic vibrations at Γ and the Born charges, with the response to a field in r²SCAN", "program": "dft", "known_error": "In our tests of r²SCAN on 200 measured infrared and Raman lines of 41 crystals, half of the frequencies were within 1.6% and nine in ten within 7%, soft ones worst, but no intensity was compared with a measurement."}, "notes": ["By symmetry, the optical modes are 21A, seen in both Raman and infrared spectra.", "Only a few kinds of bond are examined in naming a mode's motion, so it may also stretch others.", "The lines are at their harmonic, transverse frequencies. Stability away from Γ wasn't calculated. Intensities are areas, averaged over directions and for a mole of the formula as it's written. A relative one has the largest as 100. Only the main shares of the kinetic energy are given.", "The remaining notes are on the crystal's structure and ground state.", "The ground state's two gaps alone don't show whether spin–orbit coupling has inverted the bands.", "r²SCAN+rVV10 puts Cu's and Ag's filled d levels too high, so such a compound's gap is typically 0.6 to 1.1 eV too narrow, and can close."], "caution": "Some of these results are doubtful; see the notes after them.", "values": {"infrared_active_lines": 21, "strongest_line_cm-1": null}, "structure": {"cell": {"a": 6.683, "b": 6.828, "c": 6.852, "alpha": 112.75, "beta": 113.96, "gamma": 100.95}, "sites": [["Ag", "1a", 0, 0, 0], ["Ag", "1a", 0.3298, 0.3334, 0.959], ["Ba", "1a", 0.1504, 0.6768, 0.4561], ["Si", "1a", 0.6837, 0.1622, 0.4627], ["Te", "1a", 0.3242, 0.8071, 0.0724], ["Te", "1a", 0.6249, 0.5151, 0.4632], ["Te", "1a", 0.6971, 0.1958, 0.8477], ["Se", "1a", 0.0277, 0.1531, 0.4764]], "relaxed_in": "r²SCAN+rVV10", "starting_structure": "a calculated one from the Open Quantum Materials Database"}, "ground_state": {"method": "r²SCAN+rVV10", "program": "dft", "energy_above_hull_meV_per_atom": 35, "magnetic_order": "none"}, "notes_on_the_results": {"notes": ["In r²SCAN+rVV10 the least direct gap is only 0.15 eV, under our limit of 0.3 eV, below which the response to a field may not be converged. So the spectrum's numbers are only as calculated, and none but the number of lines counts as a value.", "The second strongest line, at 343 cm⁻¹, is 92% as strong as the strongest, so a small error could make them change places.", "The Born charges, as means over directions and each element's atoms, are 1.15 for Ag, 2.77 for Ba, 2.41 for Si, −1.78 for Te and −2.13 for Se. A line's dipole needn't follow from the mean Born charges, since their principal values run from 0.52 to 1.60 for Ag, from −2.30 to −1.20 for Te and from −2.84 to −1.54 for Se.", "The lowest frequency is too near zero to tell whether the crystal would distort, since for such a vibration a real one under 20 cm⁻¹ can't be told from an imaginary one.", "The highest longitudinal wave lies at 406 cm⁻¹.", "Spin–orbit coupling may invert the bands, and these values, which leave it out, could then be far off."]}, "run_times": {"this_property": ["r²SCAN+rVV10 finite-difference Γ-point phonons with their ground state, 2 runs (8 atoms): 4.0 min (180 k-points) and 27 min (648 k-points) on 16 vCPUs.", "r²SCAN DFPT permittivity and Born charges with their ground state (8 atoms, 180 k-points, further k-points of its own for the field's response): 2.7 min on 16 vCPUs (AMD EPYC).", "Together these used 9.1 vCPU-hours."]}}